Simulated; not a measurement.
{"formula": "PtAlCrO6", "space_group": "P4_2nm", "property": "magnetic ground state among collinear orders", "method": {"name": "r²SCAN", "program": "dft", "known_error": "On oxides and halides that come out as metals without a U in our tests, it told rightly whether a magnet has a net moment or is an antiferromagnet in 25 of 44, and gave moments to 32 of 38 that have no magnetic order. Its competing phases and elements may have used one too. Put on one zero, their energies agreed within 0.13 meV per atom in nine of ten, but about one magnetic run in fifty ended in another state."}, "notes": ["The moments are spins alone, and a site's is that within a sphere whose radius is about 0.4 of its atom's shortest bond.", "A label such as O1 counts that element's sites, in the structure's order.", "The values with spin–orbit coupling rest on a further run, with no atom moved and the spins started along c. All the others leave it out.", "The polarisation is averaged over about 0.1 eV.", "Without a U, r²SCAN can turn an insulating oxide or halide with moments into a metal.", "r²SCAN can give a metal moments that are too large, or that the real one lacks, and can choose the wrong order."], "caution": "Some of these results are doubtful; see the notes after them.", "structure": {"cell": {"a": 4.428, "c": 8.872}, "sites": [["Pt", "2a", 0, 0, 0], ["Al", "2a", 0, 0, 0.3329], ["Cr", "2a", 0, 0, 0.6645], ["O", "4c", 0.1883, 0.1883, 0.499], ["O", "4c", 0.1996, 0.1996, 0.173], ["O", "4c", 0.1983, 0.1983, 0.8255]], "relaxed_in": "r²SCAN", "starting_structure": "a calculated one from the Alexandria database"}, "values": {"magnetic_order": "ferromagnetic", "kind_of_order_is_decided_in_this_method": true, "net_moment_μB_per_formula_unit": 1.0, "magnetisation_T": 0.13, "site_moments_μB": {"Pt": -0.17, "Cr": 1.52, "O1": -0.11, "O2": -0.1, "O3": -0.09}, "spin_polarisation_at_fermi_level_percent": 100, "whole_band_gap_of_the_insulating_spin_eV": 1.71, "with_spin_orbit": {"sizes_of_spin_moments_μB": {"Pt": 0.17, "Cr": 1.53}, "net_spin_moment_μB_per_formula_unit": 1.03}, "without_it_on_the_same_k_points": {"sizes_of_spin_moments_μB": {"Pt": 0.17, "Cr": 1.52}, "net_spin_moment_μB_per_formula_unit": 1.0}, "list_of_orders": [{"order": "parallel spins", "energy_meV_per_magnetic_atom": 0}, {"order": "spins opposed in none of the Cr–Cr pairs at 4.43 Å and all at 5.43 Å", "energy_meV_per_magnetic_atom": 10.8}, {"order": "spins opposed in all of the Cr–Cr pairs at 4.43 Å and half at 5.43 Å", "energy_meV_per_magnetic_atom": 37}, {"order": "spins opposed in half of the Cr–Cr pairs at 4.43 Å and half at 5.43 Å", "energy_meV_per_magnetic_atom": 44}]}, "ground_state": {"method": "r²SCAN", "program": "dft", "energy_above_hull_meV_per_atom": 21}, "notes_on_the_results": {"notes": ["By their coarse meshes of k-points, the list's energies can be several meV off.", "This is the lowest state found from 19 collinear starts. The list's distances and energies, per Cr, are from rougher runs with fewer k-points, on the structure relaxed from parallel spins. With the full k-points, and relaxed only where that promised a gain, the best other state lies 10.7 meV per Cr higher. The list leaves out the state without moments, which lies at +813.", "It is a half-metal, with its gap in the minority spin."]}}